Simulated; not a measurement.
{"formula": "Ag2B2Se3S", "space_group": "C2", "property": "electric field gradients and quadrupole couplings", "method": {"name": "r²SCAN", "program": "dft", "known_error": "In our tests on 74 crystals, 83 quadrupole couplings of various elements lay typically 10% from the measured ones, and within 25% four times in five, though small ones can be far off."}, "notes": ["The gradients are for atoms at rest. Vzz is the tensor's principal value of largest size. A coupling is the size of eQVzz/h, for the isotope's tabulated quadrupole moment Q (Stone, IAEA, INDC(NDS)-0833, 2021). A site's number counts its element's sites in the structure's order.", "The remaining notes are on the crystal's structure and ground state.", "r²SCAN puts Cu's and Ag's filled d levels too high, so such a compound's gap is typically 0.6 to 1.1 eV too narrow, and can close."], "caution": "Some of these results are doubtful; see the notes after them.", "structure": {"cell": {"a": 10.327, "b": 5.816, "c": 5.63, "beta": 120.14}, "sites": [["Ag", "4c", 0.1112, 0, 0.8799], ["B", "4c", 0.1215, 0.4686, 0.3835], ["Se", "2a", 0, 0.6316, 0], ["Se", "4c", 0.2601, 0.2323, 0.3364], ["S", "2b", 0, 0.3084, 0.5]], "relaxed_in": "r²SCAN", "starting_structure": "a guess, made by putting other elements into a known structure and scaling its cell"}, "values": {"sites": {"Ag": {"Vzz_1e21_V_per_m2": 9.87, "asymmetry": 0.03}, "B": {"Vzz_1e21_V_per_m2": -0.23, "asymmetry": 0.72, "Vzz_axis": "towards a neighbouring S", "isotope": "11B", "quadrupole_coupling_size_MHz": 0.229, "highest_NQR_line_MHz": 0.124}, "Se1": {"Vzz_1e21_V_per_m2": -31.2, "asymmetry": 0.65}, "Se2": {"Vzz_1e21_V_per_m2": -24.2, "asymmetry": 0.98}, "S": {"Vzz_1e21_V_per_m2": -11.7, "asymmetry": 0.94, "isotope": "33S", "quadrupole_coupling_size_MHz": 19.6, "highest_NQR_line_MHz": 11.1}}}, "ground_state": {"method": "r²SCAN", "program": "dft", "energy_above_hull_meV_per_atom": 64, "magnetic_order": "none"}, "notes_on_the_results": {"notes": ["By Löwdin's projections, B's p orbital along the axis of Vzz holds 0.77 electrons, and the two across it 0.78 each on average. These counts move charge from anions to cations, so they compare only between sites with like neighbours, and to about 0.03 electron. In our tests an imbalance of under 0.2 electron followed the gradient poorly.", "Where the asymmetry is near 1, Vzz's sign and axis say little.", "The remaining notes are on the crystal's structure and ground state.", "The crystal's relaxation moved far from the starting structure."]}, "run_times": {"this_property": ["r²SCAN single point with electric field gradients (8 atoms, 280 k-points): 22 s on 4 vCPUs (AMD EPYC).", "r²SCAN single point (8 atoms, 280 k-points): 29 s on 4 vCPUs (AMD EPYC).", "Together these used 3.4 vCPU-minutes."]}}